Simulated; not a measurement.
{"formula": "LiYbW2O8", "space_group": "P2/c", "property": "altermagnetism and spin splitting", "method": {"name": "r²SCAN", "program": "dft", "known_error": "Its classing of a given order agreed with a second analysis for all 137 antiferromagnets in our tests, so it is as sure as the calculated order and structure."}, "notes": ["These values belong to the calculated collinear order, which may well not be the real one, and another order would have others.", "The values leave out spin–orbit coupling.", "The remaining notes are on the crystal's structure and ground state.", "r²SCAN binds trivalent Yb too weakly, by about 0.6 eV for each Yb atom beyond its usual error, and divalent YbCl₂ by 0.4, in our tests against measurement. It also puts Yb's filled 4f levels too high, which narrows the gap of a compound of divalent Yb or closes it.", "Beside the open 4f shell of trivalent Ce, Eu or Yb, the gap in r²SCAN usually opens at the 4f levels, and was 4 to 8 times too narrow in our tests on five oxides.", "With spin–orbit coupling a gap in r²SCAN is usually too narrow, so it needn't be nearer the real one than the gap without.", "r²SCAN can choose the wrong magnetic order, or give one to a crystal that really has none."], "caution": "The crystal's structure or ground state is in some doubt; see the notes after the results.", "values": {"is_altermagnet": false, "largest_spin_moment_within_a_sphere_μB": 0.94}, "structure": {"cell": {"a": 4.964, "b": 5.864, "c": 10.839, "beta": 114.73}, "sites": [["Li", "2e", 0, 0.2306, 0.25], ["Yb", "2f", 0.5, 0.8161, 0.25], ["W", "4g", 0.2654, 0.32, 0.0159], ["O", "4g", 0.1552, 0.3936, 0.5976], ["O", "4g", 0.2267, 0.1262, 0.1336], ["O", "4g", 0.2821, 0.1356, 0.8876], ["O", "4g", 0.3466, 0.4071, 0.3881]], "relaxed_in": "r²SCAN", "starting_structure": "a calculated one from the Materials Project"}, "ground_state": {"method": "r²SCAN", "program": "dft", "energy_above_hull_meV_per_atom": 0, "magnetic_order": "antiferromagnetic", "kind_of_order_is_decided_in_this_method": false}, "notes_on_the_results": {"notes": ["In the calculated order, spins are parallel out to 4.96 Å, and opposed in all of the Yb–Yb pairs at 5.83 Å and in none at 5.86 Å. The real crystal's pattern can be another.", "It isn't an altermagnet, since an inversion takes one spin's atoms to the other's, which makes the two spins' bands the same at every k-point. None of the orders that were searched is one.", "The remaining notes are on the crystal's structure and ground state.", "The crystal's relaxation moved far from the starting structure.", "The magnetic order is undecided, since the lowest states are too close to rank with confidence.", "A distortion to a lower symmetry strains the crystal by up to 0.6% and shifts atoms by up to 0.03 Å, which is averaged out in the structure that is given."]}}